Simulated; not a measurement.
{"formula": "TiFe4P2", "space_group": "P4_2/mnm", "property": "Bader charges", "method": {"name": "r²SCAN, with Bader's analysis of the density", "program": "our DFT code", "known_error": "In our tests on over 100 crystals, our DFT code's and VASP's mean charges of an element differed by 0.01 e in the median, and by about 0.3 e at most, in perchlorates, where our DFT code's match a calculation with all the electrons."}, "notes": ["A Bader charge is not an oxidation state: in a salt it's usually smaller, and in an alloy it also counts how the atoms share the space.", "Our own script averages the atoms' charges, and gives any maximum of the density on a bond between two like atoms of a non-metal or metalloid to those atoms.", "Electrons between the atoms, as in an electride, count as an atom's unless the density has a maximum there.", "The remaining notes are on the crystal's structure and ground state.", "r²SCAN puts the magnetic metals Cr, Fe and Co too low in energy beside many of their compounds, so one that has been made can seem unstable, most of all where that element is among its competing phases.", "r²SCAN can give a metal moments that are too large, or that the real one lacks, and can choose the wrong order."], "structure": {"cell": {"a": 6.938, "c": 3.568}, "sites": [["Ti", "2a", 0, 0, 0], ["Fe", "8i", 0.1601, 0.5922, 0], ["P", "4f", 0.296, 0.296, 0]], "relaxed_in": "r²SCAN", "starting_structure": "a calculated one from the Alexandria database"}, "values": {"mean_charges_e": {"Ti": 1.5, "Fe": 0.23, "P": -1.21}, "mean_basin_volumes_Å3": {"Ti": 10.4, "Fe": 10.8, "P": 16.2}}, "ground_state": {"method": "r²SCAN", "program": "our DFT code", "energy_above_hull_meV_per_atom": 96, "magnetic_order": "ferromagnetic"}, "run_times": {"this_property": ["Our DFT code, r²SCAN single point with Bader charges (14 atoms, 504 k-points, spin-polarised): 55 s on 16 vCPUs (Intel Xeon)."]}}